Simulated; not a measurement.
{"formula": "Ba5MgAg2", "space_group": "I4/mcm", "property": "electric field gradients and quadrupole couplings", "method": {"name": "r²SCAN", "program": "dft", "known_error": "These runs use the DFT code's usual PAW data, as the ground state did."}, "notes": ["The gradients are for atoms at rest. Vzz is the tensor's principal value of largest size. A coupling is the size of eQVzz/h, for the isotope's tabulated quadrupole moment Q (Stone, IAEA, INDC(NDS)-0833, 2021). A site's number counts its element's sites in the structure's order.", "The gradients are those of the magnetic state, whose order, uneven filling of the orbitals or slight distortion can give a site a gradient or an asymmetry that the structure's symmetry forbids. Where it makes a site's atoms differ, the largest is given. An NQR line leaves out the hyperfine field of that order, which would split it.", "The remaining notes are on the crystal's structure and ground state.", "r²SCAN can give a metal moments that are too large, or that the real one lacks, and can choose the wrong order."], "caution": "Some of these results are doubtful; see the notes after them.", "structure": {"cell": {"a": 9.181, "c": 16.846}, "sites": [["Ba", "4c", 0, 0, 0], ["Ba", "16l", 0.1676, 0.6676, 0.1384], ["Mg", "4a", 0, 0, 0.25], ["Ag", "8h", 0.3838, 0.8838, 0]], "relaxed_in": "r²SCAN", "starting_structure": "a calculated one from the Alexandria database"}, "values": {"sites": {"Ba1": {"Vzz_1e21_V_per_m2": 0.86, "asymmetry": 0.0, "isotope": "137Ba", "quadrupole_coupling_size_MHz": 4.93, "highest_NQR_line_MHz": 2.46}, "Ba2": {"Vzz_1e21_V_per_m2": 1.23, "asymmetry": 0.07, "isotope": "137Ba", "quadrupole_coupling_size_MHz": 7.04, "highest_NQR_line_MHz": 3.52}, "Mg": {"Vzz_1e21_V_per_m2": -0.46, "asymmetry": 0.0, "Vzz_axis": "along c", "isotope": "25Mg", "quadrupole_coupling_size_MHz": 2.19, "highest_NQR_line_MHz": 0.658}, "Ag": {"Vzz_1e21_V_per_m2": -4.87, "asymmetry": 0.81}}}, "ground_state": {"method": "r²SCAN", "program": "dft", "energy_above_hull_meV_per_atom": null, "magnetic_order": "ferrimagnetic", "kind_of_order_is_decided_in_this_method": false}, "notes_on_the_results": {"notes": ["At Ba1, Ba2 and Ag, a coarser mesh of k-points may change the gradient by up to a quarter, or by 0.04 × 10²¹ V/m² where it is small.", "Where the asymmetry is near 1, Vzz's sign and axis say little.", "The remaining notes are on the crystal's structure and ground state.", "We don't give the energy above the hull, which is in doubt."]}, "run_times": {"this_property": ["r²SCAN single point with electric field gradients (16 atoms, 288 k-points, spin-polarised): 1.8 min on 16 vCPUs (Intel Xeon).", "r²SCAN single point with electric field gradients on a coarser k-mesh as a check (16 atoms, 147 k-points, spin-polarised): 3.8 min on 4 vCPUs (Intel Xeon).", "Together these used 43 vCPU-minutes."]}}